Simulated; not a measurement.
{"formula": "TiTeS", "space_group": "P2_1/m", "property": "electric field gradients and quadrupole couplings", "method": {"name": "r²SCAN+rVV10", "program": "dft", "known_error": "In our tests on 74 crystals, 83 quadrupole couplings of various elements lay typically 10% from the measured ones, and within 25% four times in five, though small ones can be far off."}, "notes": ["The gradients are for atoms at rest. Vzz is the tensor's principal value of largest size. A coupling is the size of eQVzz/h, for the isotope's tabulated quadrupole moment Q (Stone, IAEA, INDC(NDS)-0833, 2021).", "Spin–orbit coupling is left out, which can move the gradients at and beside Te. In our tests it moved some heavy elements' by next to nothing, and Bi's in Bi₂Se₃ by over half."], "caution": "Some of these results are doubtful; see the notes after them.", "structure": {"cell": {"a": 6.245, "b": 3.563, "c": 6.603, "beta": 96.22}, "sites": [["Ti", "2e", 0.229, 0.25, 0.0037], ["Te", "2e", 0.6098, 0.25, 0.2674], ["S", "2e", 0.8894, 0.25, 0.7933]], "relaxed_in": "r²SCAN+rVV10", "starting_structure": "a calculated one from the Open Quantum Materials Database"}, "values": {"sites": {"Ti": {"Vzz_1e21_V_per_m2": -1.79, "asymmetry": 0.51, "Vzz_axis": "at 58° to its shortest bond (to S)", "isotope": "49Ti", "quadrupole_coupling_size_MHz": 10.7, "highest_NQR_line_MHz": 2.23}, "Te": {"Vzz_1e21_V_per_m2": 18.6, "asymmetry": 0.48}, "S": {"Vzz_1e21_V_per_m2": 1.26, "asymmetry": 0.57, "isotope": "33S", "quadrupole_coupling_size_MHz": 2.12, "highest_NQR_line_MHz": 1.11}}}, "ground_state": {"method": "r²SCAN+rVV10", "program": "dft", "energy_above_hull_meV_per_atom": 31, "magnetic_order": "none"}, "notes_on_the_results": {"notes": ["At Te and S, a coarser mesh of k-points may change the gradient by up to a quarter, or by 0.04 × 10²¹ V/m² where it is small.", "The remaining notes are on the crystal's structure and ground state.", "Another structure of this formula, one from the Materials Project in space group P3m1, lies 15 meV per atom below the crystal."]}, "run_times": {"this_property": ["r²SCAN+rVV10 single point with electric field gradients, 2 runs (6 atoms): 20 s (1,300 k-points) and 46 s (2,730 k-points) on 16 vCPUs (Intel Xeon)."]}}